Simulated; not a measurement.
{"formula": "Cs2KNpF6", "space_group": "R-3m", "property": "Bader charges", "method": {"name": "r²SCAN+U (U = 1 eV on Np), with Bader's analysis of the density", "program": "our DFT code", "known_error": "In our tests on over 100 crystals, our DFT code's and VASP's mean charges of an element differed by 0.01 e in the median, and by about 0.3 e at most, in perchlorates, where our DFT code's match a calculation with all the electrons."}, "notes": ["A Bader charge is not an oxidation state: in a salt it's usually smaller, and in an alloy it also counts how the atoms share the space.", "Our own script averages the atoms' charges, and gives any maximum of the density on a bond between two like atoms of a non-metal or metalloid to those atoms.", "The values leave out spin–orbit coupling.", "The remaining notes are on the crystal's structure and ground state.", "The ground state's moments on neptunium are the spins alone, without the orbital moments that spin–orbit coupling brings. The real moments on neptunium, and their order, may be quite different, or they may vanish.", "An order of f orbitals can distort a crystal far more here than it really does.", "With spin–orbit coupling a gap in r²SCAN+U is usually too narrow, so it needn't be nearer the real one than the gap without.", "r²SCAN+U can choose the wrong magnetic order, or give one to a crystal that really has none."], "caution": "The crystal's structure or ground state is in some doubt; see the notes after the results.", "values": {"mean_charges_e": {"Cs": 0.92, "K": 0.89, "Np": 2.29, "F": -0.84}, "mean_basin_volumes_Å3": {"Cs": 38.6, "K": 18.3, "Np": 19.2, "F": 18.6}}, "structure": {"cell": {"a": 6.812, "c": 16.984}, "sites": [["Cs", "6c", 0, 0, 0.2608], ["K", "3a", 0, 0, 0], ["Np", "3b", 0, 0, 0.5], ["F", "18h", 0.1539, 0.8461, 0.5832]], "relaxed_in": "r²SCAN+U (U = 1 eV on Np)", "starting_structure": "a calculated one from the Alexandria database"}, "ground_state": {"method": "r²SCAN+U", "program": "our DFT code", "energy_above_hull_meV_per_atom": 23, "magnetic_order": "ferromagnetic", "kind_of_order_is_decided_in_this_method": false}, "notes_on_the_results": {"notes": ["The remaining notes are on the crystal's structure and ground state.", "The crystal's relaxation began in space group Fm-3m with 10 atoms in the primitive cell, and didn't keep that symmetry.", "The magnetic order is undecided, since the lowest states are too close to rank with confidence.", "The gap depends on the order: in r²SCAN+U and on the same k-points, another state, with opposed spins and no net moment, has a gap that is 0.06 eV wider."]}, "run_times": {"this_property": ["Our DFT code, r²SCAN+U single point with Bader charges (10 atoms, 6×6×6 k-mesh, spin-polarised): 88 s on 4 vCPUs (Intel Xeon)."]}}